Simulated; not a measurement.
{"material": "amorphous Ti₀.₆Nb₀.₄O₂.₂ on GaN", "family": "amorphous insulators on GaN and silicon carbide", "design": {"channel": "GaN", "host": "Ti", "guest": "Nb", "share": 0.4, "nitrogen": 0}, "what": "one periodic stack of amorphous Ti₀.₆Nb₀.₄O₂.₂ and GaN(0001), with two interfaces", "formula": "Ga120Nb14Ti21H18N120O86", "method": "Quenched from the melt with the learned potential PET-MAD, and partly relaxed in r²SCAN with the channel's inner planes held. The barriers use this stack's line-up, HSE06 edges for the channel, and dielectric-dependent PBE0 edges for the vibrating glass. The channel is two mirrored halves, whose backs are capped with hydrogen and face each other across a gap.", "check_against_measurements": {"summary": "Barriers for holes were compared with 18 photoemission values from three groups, mostly of simple oxides on GaN. A change of insulator within one group's values was 0.63 eV off, against 1.03 eV for predicting no change, but among the metal oxides alone it was hardly better than predicting no change. Barriers for electrons failed the same check (1.6 eV off, no better than no change), and oxynitrides, the interface's own dipole and the other properties are unchecked.", "properties": {"barrier for holes": {"bar": "missed, with an error in a change of 0.63 eV, where 0.5 was allowed and predicting no change gives 1.03", "least_change_taken_as_resolved": "0.65 eV"}}, "failed": {"barrier for electrons": "an error in a change of 1.63 eV, against a bar of 0.50 and 1.60 for predicting no change"}}, "known_limit": "Against 12 measured cases on GaN and SiC, ten of this method's conduction edges were within about 0.8 eV, as often high as low. MgO's was about 3 eV too low, and that of an oxide of Al and Ti 1.5 eV too high. So a change in the barrier for electrons between insulators was no better than predicting none.", "caveats": ["By our own rule, a cell is partly crystallised if its cations' strongest Bragg peak is over half a perfect crystal's. Glassy ones have 0.15 to 0.4 of it, and some lie between.", "The hybrid's gaps of these glasses can miss those of real films by about 2 eV either way. Silica's is 9.9 eV against a measured 8.9 (Afanas'ev and Stesmans, 2000), and MgO's barriers on GaN are 2.3 eV for holes and 0.1 for electrons, against a measured 1.2 and 2.8 (Supardan and colleagues, 2019)."], "against_photoemission": "This very pair wasn't compared. In the check's TiO₂ on GaN, the insulator's conduction edge over the channel's valence edge is 0.53 eV above one group's measured value, and the barrier for holes is 0.34 eV above one group's measured value. This design may miss by another amount.", "quench_ps": 13.8, "partly_crystallised": false, "strongest_bragg_peak_of_the_cations": 0.278, "barriers_ev": {"electrons": 0.647, "holes": 1.199}, "r2scan_gap_at_one_k_point_ev": 2.413, "largest_force_left_ev_angstrom": 0.225, "structure_from_learned_potential": {"lattice_angstrom": [[9.567, 5.524, 0.0], [-9.567, 5.524, 0.0], [0.0, 0.0, 49.185]], "sites_fractional": [["Ga", 0.0028, 0.5081, 0.5708], ["Ga", 0.1679, 0.841, 0.5715], ["Ga", 0.995, 0.0027, 0.5704], ["Ga", 0.1642, 0.3422, 0.5716], ["Ga", 0.3361, 0.6729, 0.5725], ["Ga", 0.3345, 0.1713, 0.5712], ["Ga", 0.4966, 0.5011, 0.5707], ["Ga", 0.6668, 0.8421, 0.5686], ["Ga", 0.4975, 0.0022, 0.57], ["Ga", 0.6678, 0.3392, 0.5693], ["Ga", 0.8335, 0.6718, 0.569], ["Ga", 0.8334, 0.1733, 0.5675], ["N", 0.1716, 0.6757, 0.5582], ["N", 0.3319, 0.0057, 0.5573], ["N", 0.1669, 0.1736, 0.5597], ["N", 0.3328, 0.5057, 0.5579], ["N", 0.4969, 0.8359, 0.5567], ["N", 0.4982, 0.3364, 0.557], ["N", 0.6638, 0.6703, 0.5582], ["N", 0.8325, 0.0051, 0.5552], ["N", 0.6626, 0.1697, 0.5571], ["N", 0.8354, 0.5047, 0.5569], ["N", 0.0022, 0.8397, 0.5571], ["N", 0.001, 0.342, 0.5566], ["Ga", 0.1682, 0.6683, 0.5183], ["Ga", 0.3328, 0.0005, 0.5179], ["Ga", 0.1669, 0.1679, 0.5187], ["Ga", 0.3331, 0.5011, 0.5183], ["Ga", 0.4987, 0.833, 0.5175], ["Ga", 0.4993, 0.3334, 0.5177], ["Ga", 0.6659, 0.6668, 0.5179], ["Ga", 0.8334, 0.0003, 0.5167], ["Ga", 0.6655, 0.1666, 0.5174], ["Ga", 0.8343, 0.5004, 0.5175], ["Ga", 0.0011, 0.8346, 0.5177], ["Ga", 0.0009, 0.3351, 0.5174], ["N", 0.0, 0.5, 0.5046], ["N", 0.1667, 0.8333, 0.5046], ["N", 0.0, 0.0, 0.5046], ["N", 0.1667, 0.3333, 0.5046], ["N", 0.3333, 0.6667, 0.5046], ["N", 0.3333, 0.1667, 0.5046], ["N", 0.5, 0.5, 0.5046], ["N", 0.6667, 0.8333, 0.5046], ["N", 0.5, 0.0, 0.5046], ["N", 0.6667, 0.3333, 0.5046], ["N", 0.8333, 0.6667, 0.5046], ["N", 0.8333, 0.1667, 0.5046], ["Ga", 0.0, 0.5, 0.4648], ["Ga", 0.1667, 0.8333, 0.4648], ["Ga", 0.0, 0.0, 0.4648], ["Ga", 0.1667, 0.3333, 0.4648], ["Ga", 0.3333, 0.6667, 0.4648], ["Ga", 0.3333, 0.1667, 0.4648], ["Ga", 0.5, 0.5, 0.4648], ["Ga", 0.6667, 0.8333, 0.4648], ["Ga", 0.5, 0.0, 0.4648], ["Ga", 0.6667, 0.3333, 0.4648], ["Ga", 0.8333, 0.6667, 0.4648], ["Ga", 0.8333, 0.1667, 0.4648], ["N", 0.1667, 0.6667, 0.4518], ["N", 0.3333, 1.0, 0.4518], ["N", 0.1667, 0.1667, 0.4518], ["N", 0.3333, 0.5, 0.4518], ["N", 0.5, 0.8333, 0.4518], ["N", 0.5, 0.3333, 0.4518], ["N", 0.6667, 0.6667, 0.4518], ["N", 0.8333, 1.0, 0.4518], ["N", 0.6667, 0.1667, 0.4518], ["N", 0.8333, 0.5, 0.4518], ["N", 0.0, 0.8333, 0.4518], ["N", 1.0, 0.3333, 0.4518], ["Ga", 0.1667, 0.6667, 0.412], ["Ga", 0.3333, 1.0, 0.412], ["Ga", 0.1667, 0.1667, 0.412], ["Ga", 0.3333, 0.5, 0.412], ["Ga", 0.5, 0.8333, 0.412], ["Ga", 0.5, 0.3333, 0.412], ["Ga", 0.6667, 0.6667, 0.412], ["Ga", 0.8333, 1.0, 0.412], ["Ga", 0.6667, 0.1667, 0.412], ["Ga", 0.8333, 0.5, 0.412], ["Ga", 0.0, 0.8333, 0.412], ["Ga", 1.0, 0.3333, 0.412], ["N", 0.0, 0.5, 0.399], ["N", 0.1667, 0.8333, 0.399], ["N", 0.0, 0.0, 0.399], ["N", 0.1667, 0.3333, 0.399], ["N", 0.3333, 0.6667, 0.399], ["N", 0.3333, 0.1667, 0.399], ["N", 0.5, 0.5, 0.399], ["N", 0.6667, 0.8333, 0.399], ["N", 0.5, 0.0, 0.399], ["N", 0.6667, 0.3333, 0.399], ["N", 0.8333, 0.6667, 0.399], ["N", 0.8333, 0.1667, 0.399], ["Ga", 0.0, 0.5, 0.3592], ["Ga", 0.1667, 0.8333, 0.3592], ["Ga", 0.0, 0.0, 0.3592], ["Ga", 0.1667, 0.3333, 0.3592], ["Ga", 0.3333, 0.6667, 0.3592], ["Ga", 0.3333, 0.1667, 0.3592], ["Ga", 0.5, 0.5, 0.3592], ["Ga", 0.6667, 0.8333, 0.3592], ["Ga", 0.5, 0.0, 0.3592], ["Ga", 0.6667, 0.3333, 0.3592], ["Ga", 0.8333, 0.6667, 0.3592], ["Ga", 0.8333, 0.1667, 0.3592], ["N", 0.1667, 0.6667, 0.3462], ["N", 0.3333, 1.0, 0.3462], ["N", 0.1667, 0.1667, 0.3462], ["N", 0.3333, 0.5, 0.3462], ["N", 0.5, 0.8333, 0.3462], ["N", 0.5, 0.3333, 0.3462], ["N", 0.6667, 0.6667, 0.3462], ["N", 0.8333, 1.0, 0.3462], ["N", 0.6667, 0.1667, 0.3462], ["N", 0.8333, 0.5, 0.3462], ["N", 0.0, 0.8333, 0.3462], ["N", 1.0, 0.3333, 0.3462], ["H", 0.3333, 1.0, 0.3255], ["H", 0.1667, 0.1667, 0.3255], ["H", 0.3333, 0.5, 0.3255], ["H", 0.5, 0.8333, 0.3255], ["H", 0.6667, 0.6667, 0.3255], ["H", 0.6667, 0.1667, 0.3255], ["H", 0.8333, 0.5, 0.3255], ["H", 0.0, 0.8333, 0.3255], ["H", 1.0, 0.3333, 0.3255], ["Ga", 0.9991, 0.5032, 0.9993], ["Ga", 0.1689, 0.8362, 0.9986], ["Ga", 0.0009, 0.0014, 0.0007], ["Ga", 0.1686, 0.3345, 0.0005], ["Ga", 0.3344, 0.6647, 0.0011], ["Ga", 0.3345, 0.1678, 0.0011], ["Ga", 0.5027, 0.5025, 0.9997], ["Ga", 0.6676, 0.8355, 0.0006], ["Ga", 0.4995, 0.9988, 0.001], ["Ga", 0.6669, 0.333, 0.0014], ["Ga", 0.8334, 0.6663, 0.0008], ["Ga", 0.8335, 0.1656, 0.0002], ["N", 0.1677, 0.6688, 0.0119], ["N", 0.3342, 0.0005, 0.0135], ["N", 0.1658, 0.1671, 0.0135], ["N", 0.3354, 0.4996, 0.0138], ["N", 0.501, 0.8323, 0.0139], ["N", 0.5008, 0.3351, 0.0129], ["N", 0.6675, 0.6692, 0.0131], ["N", 0.8346, 0.9994, 0.0135], ["N", 0.6673, 0.1661, 0.013], ["N", 0.8331, 0.5001, 0.014], ["N", 0.0005, 0.8338, 0.0127], ["N", 0.0004, 0.3359, 0.0119], ["Ga", 0.1667, 0.6673, 0.0522], ["Ga", 0.3332, 0.9996, 0.0528], ["Ga", 0.1664, 0.1668, 0.053], ["Ga", 0.334, 0.5, 0.053], ["Ga", 0.5004, 0.833, 0.0531], ["Ga", 0.5001, 0.3339, 0.0528], ["Ga", 0.6666, 0.667, 0.0528], ["Ga", 0.8335, 0.9996, 0.053], ["Ga", 0.6668, 0.1663, 0.0528], ["Ga", 0.8336, 0.5002, 0.0531], ["Ga", 0.0004, 0.8334, 0.0525], ["Ga", 0.0002, 0.334, 0.0523], ["N", 0.0, 0.5, 0.0658], ["N", 0.1667, 0.8333, 0.0658], ["N", 0.0, 0.0, 0.0658], ["N", 0.1667, 0.3333, 0.0658], ["N", 0.3333, 0.6667, 0.0658], ["N", 0.3333, 0.1667, 0.0658], ["N", 0.5, 0.5, 0.0658], ["N", 0.6667, 0.8333, 0.0658], ["N", 0.5, 0.0, 0.0658], ["N", 0.6667, 0.3333, 0.0658], ["N", 0.8333, 0.6667, 0.0658], ["N", 0.8333, 0.1667, 0.0658], ["Ga", 0.0, 0.5, 0.1056], ["Ga", 0.1667, 0.8333, 0.1056], ["Ga", 0.0, 0.0, 0.1056], ["Ga", 0.1667, 0.3333, 0.1056], ["Ga", 0.3333, 0.6667, 0.1056], ["Ga", 0.3333, 0.1667, 0.1056], ["Ga", 0.5, 0.5, 0.1056], ["Ga", 0.6667, 0.8333, 0.1056], ["Ga", 0.5, 0.0, 0.1056], ["Ga", 0.6667, 0.3333, 0.1056], ["Ga", 0.8333, 0.6667, 0.1056], ["Ga", 0.8333, 0.1667, 0.1056], ["N", 0.1667, 0.6667, 0.1186], ["N", 0.3333, 1.0, 0.1186], ["N", 0.1667, 0.1667, 0.1186], ["N", 0.3333, 0.5, 0.1186], ["N", 0.5, 0.8333, 0.1186], ["N", 0.5, 0.3333, 0.1186], ["N", 0.6667, 0.6667, 0.1186], ["N", 0.8333, 1.0, 0.1186], ["N", 0.6667, 0.1667, 0.1186], ["N", 0.8333, 0.5, 0.1186], ["N", 0.0, 0.8333, 0.1186], ["N", 1.0, 0.3333, 0.1186], ["Ga", 0.1667, 0.6667, 0.1584], ["Ga", 0.3333, 1.0, 0.1584], ["Ga", 0.1667, 0.1667, 0.1584], ["Ga", 0.3333, 0.5, 0.1584], ["Ga", 0.5, 0.8333, 0.1584], ["Ga", 0.5, 0.3333, 0.1584], ["Ga", 0.6667, 0.6667, 0.1584], ["Ga", 0.8333, 1.0, 0.1584], ["Ga", 0.6667, 0.1667, 0.1584], ["Ga", 0.8333, 0.5, 0.1584], ["Ga", 0.0, 0.8333, 0.1584], ["Ga", 1.0, 0.3333, 0.1584], ["N", 0.0, 0.5, 0.1714], ["N", 0.1667, 0.8333, 0.1714], ["N", 0.0, 0.0, 0.1714], ["N", 0.1667, 0.3333, 0.1714], ["N", 0.3333, 0.6667, 0.1714], ["N", 0.3333, 0.1667, 0.1714], ["N", 0.5, 0.5, 0.1714], ["N", 0.6667, 0.8333, 0.1714], ["N", 0.5, 0.0, 0.1714], ["N", 0.6667, 0.3333, 0.1714], ["N", 0.8333, 0.6667, 0.1714], ["N", 0.8333, 0.1667, 0.1714], ["Ga", 0.0, 0.5, 0.2112], ["Ga", 0.1667, 0.8333, 0.2112], ["Ga", 0.0, 0.0, 0.2112], ["Ga", 0.1667, 0.3333, 0.2112], ["Ga", 0.3333, 0.6667, 0.2112], ["Ga", 0.3333, 0.1667, 0.2112], ["Ga", 0.5, 0.5, 0.2112], ["Ga", 0.6667, 0.8333, 0.2112], ["Ga", 0.5, 0.0, 0.2112], ["Ga", 0.6667, 0.3333, 0.2112], ["Ga", 0.8333, 0.6667, 0.2112], ["Ga", 0.8333, 0.1667, 0.2112], ["N", 0.1667, 0.6667, 0.2242], ["N", 0.3333, 1.0, 0.2242], ["N", 0.1667, 0.1667, 0.2242], ["N", 0.3333, 0.5, 0.2242], ["N", 0.5, 0.8333, 0.2242], ["N", 0.5, 0.3333, 0.2242], ["N", 0.6667, 0.6667, 0.2242], ["N", 0.8333, 1.0, 0.2242], ["N", 0.6667, 0.1667, 0.2242], ["N", 0.8333, 0.5, 0.2242], ["N", 0.0, 0.8333, 0.2242], ["N", 1.0, 0.3333, 0.2242], ["H", 0.3333, 1.0, 0.245], ["H", 0.1667, 0.1667, 0.245], ["H", 0.3333, 0.5, 0.245], ["H", 0.5, 0.8333, 0.245], ["H", 0.6667, 0.6667, 0.245], ["H", 0.6667, 0.1667, 0.245], ["H", 0.8333, 0.5, 0.245], ["H", 0.0, 0.8333, 0.245], ["H", 1.0, 0.3333, 0.245], ["O", 0.0461, 0.3468, 0.8789], ["O", 0.8051, 0.828, 0.9193], ["O", 0.5414, 0.3878, 0.7462], ["Ti", 0.8666, 0.4442, 0.6809], ["Nb", 0.2774, 0.3755, 0.7041], ["Ti", 0.1774, 0.0194, 0.9466], ["O", 0.1739, 0.0701, 0.7678], ["O", 0.0205, 0.4099, 0.6583], ["Ti", 0.5266, 0.3261, 0.6282], ["O", 0.2409, 0.0024, 0.6642], ["O", 0.1977, 0.9986, 0.8554], ["O", 0.8425, 0.3624, 0.9149], ["Nb", 0.9465, 0.6607, 0.7348], ["Nb", 0.2925, 0.1541, 0.877], ["O", 0.2697, 0.3622, 0.7442], ["O", 0.3519, 0.5854, 0.8664], ["O", 0.8545, 0.687, 0.6056], ["Ti", 0.6035, 0.35, 0.7867], ["O", 0.1512, 0.6882, 0.6514], ["O", 0.2441, 0.5276, 0.915], ["O", 0.5634, 0.7326, 0.6482], ["O", 0.6832, 0.537, 0.7949], ["O", 0.6532, 0.9873, 0.7613], ["O", 0.3726, 0.7627, 0.8115], ["Ti", 0.7928, 0.8131, 0.8794], ["O", 0.5683, 0.0642, 0.7074], ["O", 0.9727, 0.5215, 0.9626], ["Nb", 0.3388, 0.4727, 0.9391], ["Nb", 0.9756, 0.6857, 0.6312], ["Nb", 0.1761, 0.8113, 0.6829], ["O", 0.4597, 0.9731, 0.6071], ["O", 0.6586, 0.8888, 0.6046], ["O", 0.2695, 0.9543, 0.8054], ["O", 0.0915, 0.7844, 0.7588], ["O", 0.3142, 0.159, 0.9641], ["O", 0.3572, 0.6615, 0.9635], ["Ti", 0.6867, 0.6594, 0.9383], ["Ti", 0.5142, 0.8485, 0.6302], ["Nb", 0.1579, 0.5153, 0.6331], ["O", 0.3635, 0.1663, 0.6101], ["O", 0.9484, 0.9954, 0.6058], ["O", 0.0063, 0.0113, 0.9609], ["Ti", 0.8781, 0.2483, 0.8933], ["O", 0.7754, 0.663, 0.7292], ["Nb", 0.7262, 0.6996, 0.8143], ["O", 0.2451, 0.278, 0.8623], ["O", 0.7132, 0.5387, 0.9188], ["O", 0.8716, 0.1023, 0.9118], ["O", 0.2812, 0.1944, 0.7135], ["O", 0.673, 0.0113, 0.6494], ["O", 0.1165, 0.3904, 0.7049], ["O", 0.8082, 0.6446, 0.9636], ["O", 0.8471, 0.5117, 0.65], ["Ti", 0.8333, 0.0438, 0.6222], ["O", 0.8102, 0.2435, 0.685], ["O", 0.8832, 0.5067, 0.7523], ["O", 0.1564, 0.3911, 0.6076], ["Ti", 0.1392, 0.0637, 0.6916], ["O", 0.6723, 0.8475, 0.961], ["O", 0.4354, 0.8414, 0.9131], ["O", 0.9097, 0.7292, 0.8762], ["O", 0.1729, 0.8684, 0.6101], ["O", 0.1918, 0.2504, 0.6738], ["Ti", 0.6225, 0.4995, 0.7177], ["O", 0.4708, 0.5118, 0.7037], ["Ti", 0.2371, 0.4225, 0.8829], ["O", 0.203, 0.3577, 0.9637], ["Ti", 0.4866, 0.8243, 0.9469], ["Nb", 0.9771, 0.2279, 0.6825], ["O", 0.6279, 0.2853, 0.8203], ["O", 0.6774, 0.337, 0.9635], ["O", 0.3833, 0.0907, 0.7459], ["O", 0.514, 0.5225, 0.9618], ["O", 0.1131, 0.7318, 0.8437], ["O", 0.0016, 0.6149, 0.6996], ["Ti", 0.4684, 0.7286, 0.8906], ["Ti", 0.4651, 0.5498, 0.6412], ["O", 0.6804, 0.67, 0.8498], ["O", 0.2999, 0.5129, 0.6571], ["O", 0.1629, 0.8673, 0.9619], ["O", 0.9865, 0.7995, 0.6575], ["O", 0.8411, 0.1848, 0.6043], ["Nb", 0.2913, 0.8445, 0.8314], ["O", 0.3303, 0.3573, 0.9103], ["O", 0.3578, 0.6806, 0.6114], ["O", 0.9196, 0.798, 0.8162], ["O", 0.5205, 0.6577, 0.9206], ["O", 0.2904, 0.8111, 0.7065], ["O", 0.4291, 0.9558, 0.8569], ["O", 0.6647, 0.3662, 0.6061], ["O", 0.491, 0.9648, 0.9644], ["Ti", 0.8488, 0.0063, 0.9433], ["O", 0.4185, 0.281, 0.7903], ["O", 0.9244, 0.9474, 0.8608], ["O", 0.6395, 0.7928, 0.799], ["O", 0.5294, 0.1854, 0.6508], ["O", 0.4702, 0.4652, 0.6079], ["Nb", 0.3243, 0.2337, 0.7557], ["O", 0.0923, 0.8963, 0.7075], ["Ti", 0.333, 0.0013, 0.6297], ["Ti", 0.0153, 0.837, 0.85], ["Nb", 0.5857, 0.1431, 0.8458], ["O", 0.5354, 0.4465, 0.6553], ["O", 0.0378, 0.5568, 0.6074], ["Nb", 0.5553, 0.0672, 0.7458], ["O", 0.9852, 0.084, 0.7025], ["O", 0.634, 0.84, 0.8774], ["O", 0.5974, 0.0309, 0.816], ["O", 0.7408, 0.1893, 0.8664], ["O", 0.8364, 0.1312, 0.9638], ["O", 0.216, 0.0605, 0.9104], ["O", 0.4784, 0.207, 0.8688], ["Nb", 0.8122, 0.4667, 0.9418], ["Ti", 0.2459, 0.9424, 0.7685], ["O", 0.7134, 0.4259, 0.6986], ["Ti", 0.5457, 0.8899, 0.7924], ["Ti", 0.5838, 0.0786, 0.6701], ["O", 0.6455, 0.2349, 0.7648], ["O", 0.4168, 0.9153, 0.6559], ["O", 0.4072, 0.9078, 0.7671], ["O", 0.9514, 0.1355, 0.6507]]}, "structure_after_r2scan": {"lattice_angstrom": [[9.567, 5.524, 0.0], [-9.567, 5.524, 0.0], [0.0, 0.0, 49.185]], "sites_fractional": [["Ga", 0.0029, 0.5007, 0.5707], ["Ga", 0.1676, 0.8352, 0.5713], ["Ga", 0.9958, 0.998, 0.5707], ["Ga", 0.1655, 0.3348, 0.5706], ["Ga", 0.3356, 0.6672, 0.5714], ["Ga", 0.336, 0.1669, 0.571], ["Ga", 0.4979, 0.4963, 0.5711], ["Ga", 0.6676, 0.8371, 0.5683], ["Ga", 0.4982, 0.9975, 0.5702], ["Ga", 0.6689, 0.3346, 0.5694], ["Ga", 0.836, 0.6663, 0.5712], ["Ga", 0.8349, 0.1684, 0.5693], ["N", 0.17, 0.6696, 0.5583], ["N", 0.3329, 0.0009, 0.5573], ["N", 0.1677, 0.1668, 0.5591], ["N", 0.3344, 0.5006, 0.5577], ["N", 0.498, 0.8321, 0.5565], ["N", 0.4999, 0.3325, 0.5572], ["N", 0.667, 0.6657, 0.5589], ["N", 0.8337, 0.0018, 0.5556], ["N", 0.6651, 0.1652, 0.5577], ["N", 0.8364, 0.5004, 0.5573], ["N", 0.0011, 0.8336, 0.5578], ["N", 0.0008, 0.3354, 0.5568], ["Ga", 0.1675, 0.6674, 0.5183], ["Ga", 0.333, 0.0, 0.5178], ["Ga", 0.1669, 0.1667, 0.5184], ["Ga", 0.3336, 0.5005, 0.518], ["Ga", 0.499, 0.8329, 0.5174], ["Ga", 0.4996, 0.333, 0.5177], ["Ga", 0.6668, 0.6661, 0.5183], ["Ga", 0.8337, 0.0006, 0.517], ["Ga", 0.6663, 0.1661, 0.5178], ["Ga", 0.8343, 0.5003, 0.5178], ["Ga", 0.0003, 0.8334, 0.5181], ["Ga", 0.0002, 0.334, 0.5175], ["N", 0.0, 0.5, 0.5046], ["N", 0.1667, 0.8333, 0.5046], ["N", 0.0, 0.0, 0.5046], ["N", 0.1667, 0.3333, 0.5046], ["N", 0.3333, 0.6667, 0.5046], ["N", 0.3333, 0.1667, 0.5046], ["N", 0.5, 0.5, 0.5046], ["N", 0.6667, 0.8333, 0.5046], ["N", 0.5, 0.0, 0.5046], ["N", 0.6667, 0.3333, 0.5046], ["N", 0.8333, 0.6667, 0.5046], ["N", 0.8333, 0.1667, 0.5046], ["Ga", 0.0, 0.5, 0.4648], ["Ga", 0.1667, 0.8333, 0.4648], ["Ga", 0.0, 0.0, 0.4648], ["Ga", 0.1667, 0.3333, 0.4648], ["Ga", 0.3333, 0.6667, 0.4648], ["Ga", 0.3333, 0.1667, 0.4648], ["Ga", 0.5, 0.5, 0.4648], ["Ga", 0.6667, 0.8333, 0.4648], ["Ga", 0.5, 0.0, 0.4648], ["Ga", 0.6667, 0.3333, 0.4648], ["Ga", 0.8333, 0.6667, 0.4648], ["Ga", 0.8333, 0.1667, 0.4648], ["N", 0.1667, 0.6667, 0.4518], ["N", 0.3333, 1.0, 0.4518], ["N", 0.1667, 0.1667, 0.4518], ["N", 0.3333, 0.5, 0.4518], ["N", 0.5, 0.8333, 0.4518], ["N", 0.5, 0.3333, 0.4518], ["N", 0.6667, 0.6667, 0.4518], ["N", 0.8333, 1.0, 0.4518], ["N", 0.6667, 0.1667, 0.4518], ["N", 0.8333, 0.5, 0.4518], ["N", 0.0, 0.8333, 0.4518], ["N", 1.0, 0.3333, 0.4518], ["Ga", 0.1667, 0.6667, 0.412], ["Ga", 0.3333, 1.0, 0.412], ["Ga", 0.1667, 0.1667, 0.412], ["Ga", 0.3333, 0.5, 0.412], ["Ga", 0.5, 0.8333, 0.412], ["Ga", 0.5, 0.3333, 0.412], ["Ga", 0.6667, 0.6667, 0.412], ["Ga", 0.8333, 1.0, 0.412], ["Ga", 0.6667, 0.1667, 0.412], ["Ga", 0.8333, 0.5, 0.412], ["Ga", 0.0, 0.8333, 0.412], ["Ga", 1.0, 0.3333, 0.412], ["N", 0.0, 0.5, 0.399], ["N", 0.1667, 0.8333, 0.399], ["N", 0.0, 0.0, 0.399], ["N", 0.1667, 0.3333, 0.399], ["N", 0.3333, 0.6667, 0.399], ["N", 0.3333, 0.1667, 0.399], ["N", 0.5, 0.5, 0.399], ["N", 0.6667, 0.8333, 0.399], ["N", 0.5, 0.0, 0.399], ["N", 0.6667, 0.3333, 0.399], ["N", 0.8333, 0.6667, 0.399], ["N", 0.8333, 0.1667, 0.399], ["Ga", 0.0, 0.5, 0.3592], ["Ga", 0.1667, 0.8333, 0.3592], ["Ga", 0.0, 0.0, 0.3592], ["Ga", 0.1667, 0.3333, 0.3592], ["Ga", 0.3333, 0.6667, 0.3592], ["Ga", 0.3333, 0.1667, 0.3592], ["Ga", 0.5, 0.5, 0.3592], ["Ga", 0.6667, 0.8333, 0.3592], ["Ga", 0.5, 0.0, 0.3592], ["Ga", 0.6667, 0.3333, 0.3592], ["Ga", 0.8333, 0.6667, 0.3592], ["Ga", 0.8333, 0.1667, 0.3592], ["N", 0.1667, 0.6667, 0.3462], ["N", 0.3333, 1.0, 0.3462], ["N", 0.1667, 0.1667, 0.3462], ["N", 0.3333, 0.5, 0.3462], ["N", 0.5, 0.8333, 0.3462], ["N", 0.5, 0.3333, 0.3462], ["N", 0.6667, 0.6667, 0.3462], ["N", 0.8333, 1.0, 0.3462], ["N", 0.6667, 0.1667, 0.3462], ["N", 0.8333, 0.5, 0.3462], ["N", 0.0, 0.8333, 0.3462], ["N", 1.0, 0.3333, 0.3462], ["H", 0.3333, 1.0, 0.3255], ["H", 0.1667, 0.1667, 0.3255], ["H", 0.3333, 0.5, 0.3255], ["H", 0.5, 0.8333, 0.3255], ["H", 0.6667, 0.6667, 0.3255], ["H", 0.6667, 0.1667, 0.3255], ["H", 0.8333, 0.5, 0.3255], ["H", 0.0, 0.8333, 0.3255], ["H", 1.0, 0.3333, 0.3255], ["Ga", 0.9972, 0.5031, 0.9985], ["Ga", 0.1691, 0.837, 0.9985], ["Ga", 0.0019, 0.0016, 0.9999], ["Ga", 0.1684, 0.3358, 0.0003], ["Ga", 0.3342, 0.6665, 0.0006], ["Ga", 0.334, 0.168, 0.0008], ["Ga", 0.5013, 0.5033, 0.9996], ["Ga", 0.6683, 0.8354, 0.0006], ["Ga", 0.5006, 0.9994, 0.0009], ["Ga", 0.6669, 0.3332, 0.0007], ["Ga", 0.8317, 0.6654, 0.0001], ["Ga", 0.8336, 0.1643, 0.9995], ["N", 0.1664, 0.6685, 0.0116], ["N", 0.3346, 0.0012, 0.0133], ["N", 0.1657, 0.1677, 0.0132], ["N", 0.3349, 0.5013, 0.0137], ["N", 0.5013, 0.8322, 0.0139], ["N", 0.5008, 0.3357, 0.0125], ["N", 0.6672, 0.6687, 0.0132], ["N", 0.8359, 0.9993, 0.0135], ["N", 0.6687, 0.1672, 0.0128], ["N", 0.8322, 0.5002, 0.0136], ["N", 0.0002, 0.8336, 0.0121], ["N", 0.9994, 0.336, 0.0116], ["Ga", 0.1664, 0.6671, 0.052], ["Ga", 0.3333, 0.9998, 0.0527], ["Ga", 0.1662, 0.1668, 0.0528], ["Ga", 0.3339, 0.5004, 0.0529], ["Ga", 0.5003, 0.8329, 0.0531], ["Ga", 0.5002, 0.334, 0.0526], ["Ga", 0.6667, 0.667, 0.0527], ["Ga", 0.8338, 0.9997, 0.0529], ["Ga", 0.6671, 0.1667, 0.0526], ["Ga", 0.8335, 0.5002, 0.0528], ["Ga", 0.0, 0.8333, 0.0522], ["Ga", 0.9998, 0.334, 0.052], ["N", 0.0, 0.5, 0.0658], ["N", 0.1667, 0.8333, 0.0658], ["N", 0.0, 0.0, 0.0658], ["N", 0.1667, 0.3333, 0.0658], ["N", 0.3333, 0.6667, 0.0658], ["N", 0.3333, 0.1667, 0.0658], ["N", 0.5, 0.5, 0.0658], ["N", 0.6667, 0.8333, 0.0658], ["N", 0.5, 0.0, 0.0658], ["N", 0.6667, 0.3333, 0.0658], ["N", 0.8333, 0.6667, 0.0658], ["N", 0.8333, 0.1667, 0.0658], ["Ga", 0.0, 0.5, 0.1056], ["Ga", 0.1667, 0.8333, 0.1056], ["Ga", 0.0, 0.0, 0.1056], ["Ga", 0.1667, 0.3333, 0.1056], ["Ga", 0.3333, 0.6667, 0.1056], ["Ga", 0.3333, 0.1667, 0.1056], ["Ga", 0.5, 0.5, 0.1056], ["Ga", 0.6667, 0.8333, 0.1056], ["Ga", 0.5, 0.0, 0.1056], ["Ga", 0.6667, 0.3333, 0.1056], ["Ga", 0.8333, 0.6667, 0.1056], ["Ga", 0.8333, 0.1667, 0.1056], ["N", 0.1667, 0.6667, 0.1186], ["N", 0.3333, 1.0, 0.1186], ["N", 0.1667, 0.1667, 0.1186], ["N", 0.3333, 0.5, 0.1186], ["N", 0.5, 0.8333, 0.1186], ["N", 0.5, 0.3333, 0.1186], ["N", 0.6667, 0.6667, 0.1186], ["N", 0.8333, 1.0, 0.1186], ["N", 0.6667, 0.1667, 0.1186], ["N", 0.8333, 0.5, 0.1186], ["N", 0.0, 0.8333, 0.1186], ["N", 1.0, 0.3333, 0.1186], ["Ga", 0.1667, 0.6667, 0.1584], ["Ga", 0.3333, 1.0, 0.1584], ["Ga", 0.1667, 0.1667, 0.1584], ["Ga", 0.3333, 0.5, 0.1584], ["Ga", 0.5, 0.8333, 0.1584], ["Ga", 0.5, 0.3333, 0.1584], ["Ga", 0.6667, 0.6667, 0.1584], ["Ga", 0.8333, 1.0, 0.1584], ["Ga", 0.6667, 0.1667, 0.1584], ["Ga", 0.8333, 0.5, 0.1584], ["Ga", 0.0, 0.8333, 0.1584], ["Ga", 1.0, 0.3333, 0.1584], ["N", 0.0, 0.5, 0.1714], ["N", 0.1667, 0.8333, 0.1714], ["N", 0.0, 0.0, 0.1714], ["N", 0.1667, 0.3333, 0.1714], ["N", 0.3333, 0.6667, 0.1714], ["N", 0.3333, 0.1667, 0.1714], ["N", 0.5, 0.5, 0.1714], ["N", 0.6667, 0.8333, 0.1714], ["N", 0.5, 0.0, 0.1714], ["N", 0.6667, 0.3333, 0.1714], ["N", 0.8333, 0.6667, 0.1714], ["N", 0.8333, 0.1667, 0.1714], ["Ga", 0.0, 0.5, 0.2112], ["Ga", 0.1667, 0.8333, 0.2112], ["Ga", 0.0, 0.0, 0.2112], ["Ga", 0.1667, 0.3333, 0.2112], ["Ga", 0.3333, 0.6667, 0.2112], ["Ga", 0.3333, 0.1667, 0.2112], ["Ga", 0.5, 0.5, 0.2112], ["Ga", 0.6667, 0.8333, 0.2112], ["Ga", 0.5, 0.0, 0.2112], ["Ga", 0.6667, 0.3333, 0.2112], ["Ga", 0.8333, 0.6667, 0.2112], ["Ga", 0.8333, 0.1667, 0.2112], ["N", 0.1667, 0.6667, 0.2242], ["N", 0.3333, 1.0, 0.2242], ["N", 0.1667, 0.1667, 0.2242], ["N", 0.3333, 0.5, 0.2242], ["N", 0.5, 0.8333, 0.2242], ["N", 0.5, 0.3333, 0.2242], ["N", 0.6667, 0.6667, 0.2242], ["N", 0.8333, 1.0, 0.2242], ["N", 0.6667, 0.1667, 0.2242], ["N", 0.8333, 0.5, 0.2242], ["N", 0.0, 0.8333, 0.2242], ["N", 1.0, 0.3333, 0.2242], ["H", 0.3333, 1.0, 0.245], ["H", 0.1667, 0.1667, 0.245], ["H", 0.3333, 0.5, 0.245], ["H", 0.5, 0.8333, 0.245], ["H", 0.6667, 0.6667, 0.245], ["H", 0.6667, 0.1667, 0.245], ["H", 0.8333, 0.5, 0.245], ["H", 0.0, 0.8333, 0.245], ["H", 1.0, 0.3333, 0.245], ["O", 0.0459, 0.335, 0.8778], ["O", 0.8019, 0.8216, 0.9192], ["O", 0.5488, 0.3384, 0.7477], ["Ti", 0.8532, 0.3825, 0.6864], ["Nb", 0.277, 0.3275, 0.7127], ["Ti", 0.1836, 0.0188, 0.9454], ["O", 0.184, 0.0094, 0.775], ["O", 0.0194, 0.3502, 0.6597], ["Ti", 0.5304, 0.3053, 0.6293], ["O", 0.2412, 0.9823, 0.6638], ["O", 0.1731, 0.9622, 0.8545], ["O", 0.8363, 0.356, 0.9139], ["Nb", 0.929, 0.584, 0.7417], ["Nb", 0.2892, 0.1213, 0.873], ["O", 0.2727, 0.2985, 0.7518], ["O", 0.344, 0.5956, 0.8667], ["O", 0.8564, 0.6542, 0.6079], ["Ti", 0.6402, 0.3081, 0.7838], ["O", 0.1409, 0.635, 0.6512], ["O", 0.2207, 0.5205, 0.9143], ["O", 0.5603, 0.7179, 0.6482], ["O", 0.6628, 0.4743, 0.7998], ["O", 0.6392, 0.9068, 0.7595], ["O", 0.3727, 0.6796, 0.8102], ["Ti", 0.7914, 0.7643, 0.8794], ["O", 0.5574, 0.0089, 0.7064], ["O", 0.9641, 0.5175, 0.9619], ["Nb", 0.3297, 0.4875, 0.9392], ["Nb", 0.9518, 0.614, 0.6342], ["Nb", 0.1922, 0.7845, 0.6789], ["O", 0.4642, 0.9653, 0.6072], ["O", 0.6592, 0.8729, 0.6048], ["O", 0.2754, 0.8715, 0.8098], ["O", 0.0854, 0.7192, 0.7613], ["O", 0.3129, 0.1584, 0.9638], ["O", 0.3517, 0.6691, 0.9628], ["Ti", 0.6743, 0.6564, 0.9385], ["Ti", 0.5047, 0.8218, 0.6279], ["Nb", 0.1476, 0.4671, 0.635], ["O", 0.3643, 0.1586, 0.6097], ["O", 0.9479, 0.9811, 0.6063], ["O", 0.0103, 0.0072, 0.9601], ["Ti", 0.878, 0.2421, 0.8929], ["O", 0.7782, 0.6086, 0.7314], ["Nb", 0.7261, 0.6392, 0.8188], ["O", 0.2545, 0.2614, 0.8649], ["O", 0.7007, 0.5354, 0.9184], ["O", 0.8819, 0.103, 0.9116], ["O", 0.2951, 0.1515, 0.7172], ["O", 0.658, 0.9938, 0.6493], ["O", 0.1252, 0.3517, 0.7112], ["O", 0.8002, 0.6408, 0.9631], ["O", 0.835, 0.4476, 0.653], ["Ti", 0.8307, 0.0225, 0.6235], ["O", 0.8335, 0.2098, 0.6949], ["O", 0.8347, 0.4389, 0.764], ["O", 0.1569, 0.3598, 0.6071], ["Ti", 0.1533, 0.0266, 0.6945], ["O", 0.6749, 0.8424, 0.9615], ["O", 0.4761, 0.8774, 0.9131], ["O", 0.926, 0.6994, 0.8817], ["O", 0.1798, 0.8586, 0.6094], ["O", 0.1949, 0.2187, 0.6788], ["Ti", 0.6175, 0.4489, 0.7193], ["O", 0.4656, 0.4688, 0.7083], ["Ti", 0.2384, 0.4248, 0.8836], ["O", 0.1993, 0.3625, 0.9638], ["Ti", 0.4971, 0.8301, 0.9464], ["Nb", 0.9886, 0.1812, 0.6868], ["O", 0.6676, 0.2355, 0.8172], ["O", 0.6743, 0.3367, 0.9627], ["O", 0.3737, 0.0165, 0.7476], ["O", 0.507, 0.5279, 0.9621], ["O", 0.1251, 0.6786, 0.8491], ["O", 0.976, 0.5281, 0.7087], ["Ti", 0.481, 0.7576, 0.887], ["Ti", 0.4762, 0.5332, 0.6419], ["O", 0.6739, 0.6079, 0.8545], ["O", 0.3035, 0.4846, 0.6544], ["O", 0.1698, 0.8695, 0.9616], ["O", 0.9907, 0.7369, 0.6614], ["O", 0.8454, 0.1687, 0.6064], ["Nb", 0.303, 0.7576, 0.8347], ["O", 0.3373, 0.3808, 0.9108], ["O", 0.3594, 0.6708, 0.6095], ["O", 0.9188, 0.7095, 0.8191], ["O", 0.5106, 0.6674, 0.921], ["O", 0.2784, 0.7458, 0.7035], ["O", 0.4372, 0.879, 0.8602], ["O", 0.6658, 0.345, 0.6066], ["O", 0.5022, 0.97, 0.9647], ["Ti", 0.8522, 0.0004, 0.9423], ["O", 0.4488, 0.2104, 0.7906], ["O", 0.9015, 0.8768, 0.8553], ["O", 0.6528, 0.7414, 0.8018], ["O", 0.5182, 0.1589, 0.6512], ["O", 0.48, 0.4581, 0.6083], ["Nb", 0.3311, 0.1661, 0.76], ["O", 0.1132, 0.8583, 0.7071], ["Ti", 0.3287, 0.9888, 0.6278], ["Ti", 0.0203, 0.777, 0.8519], ["Nb", 0.5906, 0.0954, 0.8427], ["O", 0.5467, 0.4304, 0.6563], ["O", 0.0301, 0.5209, 0.6082], ["Nb", 0.5459, 0.9942, 0.7451], ["O", 0.9991, 0.0432, 0.7076], ["O", 0.6477, 0.8179, 0.8757], ["O", 0.5779, 0.9582, 0.8156], ["O", 0.7359, 0.151, 0.8667], ["O", 0.8381, 0.1227, 0.9636], ["O", 0.2366, 0.0591, 0.9088], ["O", 0.4658, 0.1464, 0.8598], ["Nb", 0.8063, 0.4649, 0.9404], ["Ti", 0.2463, 0.8726, 0.7727], ["O", 0.6903, 0.3585, 0.6999], ["Ti", 0.5422, 0.818, 0.7924], ["Ti", 0.5522, 0.0327, 0.6697], ["O", 0.6443, 0.1624, 0.7623], ["O", 0.39, 0.8772, 0.6548], ["O", 0.3989, 0.8352, 0.7677], ["O", 0.9246, 0.0705, 0.6566]]}, "definitions": "The barrier for holes is the channel's valence edge less the insulator's, and that for electrons is the insulator's conduction edge less the channel's. By our own rule, the glass's valence edge passes over one filled level for every 20 anions, which in oxides usually puts it 0.2 to 0.7 eV under the highest, and with nitrogen can put it further. Its conduction edge passes over up to as many empty levels that are spread over fewer than ten atoms.", "run_times": ["r²SCAN and HSE06 on the channel's crystal (4 atoms): 11 s on 16 vCPUs (Intel Xeon).", "melt, quench and vibrations of the glass with PET-MAD, 6 runs (96 atoms): 1,550 to 1,651 s each on 4 vCPUs (AMD EPYC).", "r²SCAN relaxation of the glass in the DFT code, 6 runs (96 atoms): 234 to 542 s each on 16 vCPUs (AMD EPYC).", "levels of the glass in the DFT code, once with HSE06 and twice with dielectric-dependent PBE0, 6 runs (96 atoms): 279 to 1,022 s each on 16 vCPUs (AMD EPYC, Intel Xeon).", "melt and quench of the insulator on the channel with PET-MAD, 10 runs (289 atoms): 921 to 1,795 s each on 16 vCPUs (AMD EPYC).", "r²SCAN relaxation of the stack in the DFT code, 10 runs (379 atoms): 476 to 1,915 s each on 16 vCPUs (AMD EPYC, Intel Xeon)."]}